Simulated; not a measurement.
{"formula": "RhPd2Sb4", "space_group": "C2/m", "property": "Bader charges", "method": {"name": "r²SCAN, with Bader's analysis of the density", "program": "our DFT code", "known_error": "In our tests on over 100 crystals, our DFT code's and VASP's mean charges of an element differed by 0.01 e in the median, and by about 0.3 e at most, in perchlorates, where our DFT code's match a calculation with all the electrons."}, "notes": ["Sites are numbered by element in the order of the structure's list, and are given only where an element's atoms differ by 0.05 e or more.", "A Bader charge is not an oxidation state: in a salt it's usually smaller, and in an alloy it also counts how the atoms share the space.", "Our own script averages the atoms' charges, and gives any maximum of the density on a bond between two like atoms of a non-metal or metalloid to those atoms.", "Electrons between the atoms, as in an electride, count as an atom's unless the density has a maximum there.", "The values leave out spin–orbit coupling."], "structure": {"cell": {"a": 12.598, "b": 4.057, "c": 6.786, "beta": 119.71}, "sites": [["Rh", "2a", 0, 0, 0], ["Pd", "4i", 0.2647, 0, 0.2849], ["Sb", "4i", 0.106, 0, 0.4533], ["Sb", "4i", 0.3699, 0, 0.023]], "relaxed_in": "r²SCAN", "starting_structure": "a calculated one from the Alexandria database"}, "values": {"mean_charges_e": {"Rh": -0.55, "Pd": -0.47, "Sb": 0.38}, "charges_of_unlike_sites_e": {"Sb1": 0.33, "Sb2": 0.42}, "mean_basin_volumes_Å3": {"Rh": 18.2, "Pd": 19.2, "Sb": 23.5}}, "ground_state": {"method": "r²SCAN", "program": "our DFT code", "energy_above_hull_meV_per_atom": 50, "magnetic_order": "none"}, "run_times": {"this_property": ["Our DFT code, r²SCAN single point with Bader charges (7 atoms, 648 k-points): 10 s on 16 vCPUs (AMD EPYC)."]}}